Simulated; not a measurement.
{"title": "A matched pair for the selective deposition of HfO₂: HfCl₄, with aniline as the inhibitor, on Co(0001) and on SiO₂", "precursor": "HfCl₄ [hafnium tetrachloride]", "inhibitor": "aniline", "co-reactant": "H₂O [water]", "series": ["Selective deposition: HfCl₄ [hafnium tetrachloride], after aniline, on two surfaces. The first is each member in turn, and the second is amorphous SiO₂ with 4.1 OH per nm²", "Selective deposition: each precursor, after aniline, on two surfaces. The first is bare Co(0001), and the second is amorphous SiO₂ with 4.1 OH per nm²", "Selective deposition: HfCl₄ [hafnium tetrachloride], after each inhibitor, on two surfaces. The first is bare Co(0001), and the second is amorphous SiO₂ with 4.1 OH per nm²"], "method": "Plane-wave PAW DFT, on periodic slabs. Learned potentials quenched any glass and proposed the poses and paths, and r²SCAN+rVV10 refined the lowest, so it gives the structures, bond lengths and charges. The other functionals' energies are single points on those structures, with hybrids only where the slab has a gap. A lower pose or path may exist, and only a few sorts of first reaction were searched. On a layer those were up to three sorts at what is left of the surface, and one attack on the inhibitor.", "known_errors": "Such calculations failed our test of whether they predict a measured selectivity. A kinetic rule, which we fixed beforehand, turned their energies into a call of growth on one surface, on the other, or with no selectivity. It was right for 22 of 50 published cases (44%), where always saying “no selectivity” is right for 25. Of the 25 selective cases it got 6 and had 3 backwards, and it called 9 of the other 25 selective. Where all the functionals agreed it was right for 19 of 38. On 24 further cases it got 11, as does that same guess. This tests the slabs, the energies and that rule together, and says nothing of any one energy's accuracy. The simpler comparisons of rates that are given here weren't tested themselves, and neither they nor the methods' agreement should be read as a forecast of whether or where a film grows. Each surface is one small, ideal patch, which is taken to stay as it is. A rate is that of the most reactive site that was found, however scarce, so a face with few such sites can seem as reactive as one with many. Steps, grain boundaries, dirt, later reactions, the precursor's decomposition in the gas and the growth of nuclei are left out, so a ratio of first steps' rates isn't a film's selectivity. This method's transition states missed our check against measurements: r²SCAN+rVV10 put 18 of 19, mostly of small molecules on silicon and metals, lower against the gas than experiments do, and was off by 0.38 eV on average (76% of their mean size, or 3.7 decades in a rate at 250 °C), and rev-vdW-DF2 by 0.30 eV (59%). A second check judged r²SCAN+rVV10's mean errors by pass marks that we fixed beforehand. Its measurements are mostly of small molecules, and its desorptions mostly of weakly bound ones, near 200 K. The 55 free-energy barriers to desorption from metals were 22% off, mostly too high, which passes, but is no better than guessing one value for all (rev-vdW-DF2 was 30% off, mostly too low, and misses). Without Au and Ag r²SCAN+rVV10's error is 32%, which would miss. The 31 on bare oxides and graphite were 18% off, which passes (rev-vdW-DF2 was 29% off, and misses). The 20 prefactors of desorption were 1.5 decades off, mostly too high, which only just passes, but is no better than guessing one value for all. The 16 free-energy barriers to a first reaction on metals were 26% off, mostly too low, which misses (rev-vdW-DF2 was 26% off, mostly too low, and misses). The 14 free-energy barriers to a layer's decomposition on metals were 51% off, mostly too high, which misses, and is no better than guessing one value for all (rev-vdW-DF2 was 50% off, and misses). The worst was four times too high, in a perfect layer that left its fragments no free site, and 3 more layers gave no value. The 10 chances that a precursor reacts at a collision were 4.2 decades off, too high in 8, which misses, and is no better than guessing one value for all (rev-vdW-DF2 was 4.0 decades off, too high in 8, and misses). About half of those references are our estimates from the dose that saturates a face, whereas the calculation is for its best site. The 12 chances that H₂ or CH₄ reacts at a collision with a metal were 1.6 decades off, too high in 12, which passes (rev-vdW-DF2 was 1.0 decades off, too high in 10, and passes). The 43 full layers' densities were 27% off, which misses. On metals the outcome was right for 42 of 43 molecules that react on heating, and 18 of 27 that leave whole, which misses. Another 5 of its slowest cases hadn't ended. No rate was checked for a precursor of Mo, Ru or Hf, on a native oxide, or for any precursor on a layer. The SiO₂ slab isn't in its lowest form. The values here count from the slab as it was prepared, unless they say otherwise.", "definitions": "Energies are electronic ones, in eV, with no zero-point term. A binding energy, a top and a reaction energy count from the surface and the molecule apart, and are negative where they lie lower. A reaction's top is its highest saddle, or what stands in for one, and its products may lie higher still. Its barrier is that top above the whole molecule's bound state, as it's given. No barrier was searched between that state and the gas or a path's start, so the desorption barrier is taken as the binding's size. A reaction's values are those of the site where its path was followed, and its product may lie lower at another. A table of the fastest reaction's rates takes each method's own fastest at each temperature. But on a layer each reaction's way in from the gas was followed too, and gives the top where it's the harder step. A layer's loss counts from the intact layer, with any co-reactant apart. It's that of one of the better-held molecules, so a weaker one may go sooner, and the last ones later. A method that has no value for it is given r²SCAN+rVV10's in the fates. Those and the uptakes are a freshly dosed layer's, before any co-reactant. A star marks what is bound to the surface, and ·H a molecule or ligand that has taken up a hydrogen.", "rates": {"about": "Rates are by transition-state theory, from each named method's energies on r²SCAN+rVV10's structures, with a value for each temperature. The spread is the range of the methods' logarithms. rev-vdW-DF2 and optB88-vdW are close kin, so their agreement shows little. Gases are ideal, with their translation, rigid rotation, symmetry number and spin. Calculated vibrations are r²SCAN+rVV10's harmonic ones, of the whole molecule and of the surface's light atoms that it engages. A small imaginary one counts as real, and any under 50 cm⁻¹ is raised to that. Vibrations from the clean face are r²SCAN+rVV10's harmonic ones for the same sort of state without the inhibitor, so they leave out any entropy that crowding takes. Estimated vibrations come from a rule of ours, which turns a gas's rigid motions into soft vibrations and is fitted to calculated ones, so their prefactors are only typical ones. On 919 calculated states, most of them outside that fit, it misses the free energy's thermal part by 12% on average (about 13-fold in a rate at 280 °C), and by far more with bulky ligands, so it's shifted to match a like calculated state where there is one. Every site is taken to cover 0.2 nm², to match the calculated one, to ignore its neighbours and to trap each molecule that strikes it while it's empty. Desorption follows from that by detailed balance. “At once” marks a constant over kT/h, about 10¹³ s⁻¹, where this theory fails and no spread is given. A reaction's rate is how fast an unreacted site is converted for good, if that were its only reaction. A product can fall back until its by-product leaves, or until a further step uses it up, which is assumed to take a second. Only the time that a site spends unreacted is counted, so a rate can exceed that step's. A layer's group that leaves as a molecule counts as lost only once it's in the gas. An H atom that splits off an arriving molecule on a metal is assumed not to return. The rate includes the wait for a molecule, so it can't exceed the collisions, and methods that all reach that limit may still differ on the barrier. Tunnelling, other conformers and a weakly bound molecule's free gliding are left out, so the spread isn't the whole error. These are single steps on an ideal face, and not rates of growth.", "celsius": [150, 250, 350], "pressures_Pa": {"precursor": 10, "inhibitor": 100, "co-reactant": 100}}, "surfaces": {"Co(0001)": {"is": "bare Co(0001)", "work_function_eV": {"r²SCAN+rVV10": 5.11}}, "SiO₂": {"is": "amorphous SiO₂ with 4.1 OH per nm²", "note": "This is one patch of 1.5 nm² of one glass, whose sites differ from each other and from other patches'. It has strained small rings, and hollows about 5 Å deep.", "slab's_band_edges_from_the_vacuum_eV": {"r²SCAN+rVV10": {"highest_filled": -8.15, "lowest_empty": -1.93}, "HSE06-D3(BJ)": {"highest_filled": -9.09, "lowest_empty": -1.75}}}}, "precursor_on_the_clean_surfaces": {"Co(0001)": {"cell": "0.84 nm², 64 atoms before the gas, 3×3 k-points and 510 eV", "whole_molecule": {"held_by": "7 bonds between its Hf and the face's Co and 6 bonds between its Cl and the face's Co", "shortest_distances_Å": {"its Hf to the face's Co": 2.31, "its Cl to the face's Co": 2.52}, "its_most_stretched_bond": "Hf–Cl, by 11%", "bader_charge_of_the_bound_molecule_e": -0.55, "binding_energy_eV": {"r²SCAN+rVV10": -2.2, "rev-vdW-DF2": -1.86, "optB88-vdW": -1.86, "spread": "0.34 eV (15%)"}, "vibrations": "calculated", "desorption": {"log10_prefactor_per_second_at_250_C": 16.7, "log10_rate_constant_per_second": {"r²SCAN+rVV10": [-8.2, -3.4, -0.2], "rev-vdW-DF2": [-4.2, -0.2, 2.5], "optB88-vdW": [-4.2, -0.1, 2.5], "spread": [4.0, 3.3, 2.7]}}}, "fastest_reaction_by_r²SCAN+rVV10_at_250_C": {"equation": "HfCl₄ → HfCl₃* + Cl*", "doubts": ["Some of these results are doubtful; see the notes after them."], "sort": "scission of its Hf–Cl bond", "lengths_at_its_top_Å": {"Hf–Cl, parting": 2.64}, "bader_charge_of_the_gas's_atoms_at_its_end_e": -0.39, "reaction_energy_eV": {"r²SCAN+rVV10": -2.23, "rev-vdW-DF2": -1.85, "optB88-vdW": -1.87, "spread": "0.38 eV (17%)"}, "vibrations": "calculated", "log10_prefactor_per_second_at_250_C": 12.3, "notes_on_the_results": {"doubts": ["By r²SCAN+rVV10 at 250 °C its product mostly falls back, so its rate rests on the assumed further step, and would be higher if that is quicker, as when its parts move apart on the metal or one of them desorbs."]}}}, "SiO₂": {"cell": "1.45 nm², 101 atoms before the gas, 1×1 k-points and 540 eV", "whole_molecule": {"held_by": "2 bonds between its Hf and the face's O and 2 hydrogen bonds between its Cl and the face's H", "shortest_distances_Å": {"its Hf to the face's O": 2.32, "its Cl to the face's H": 2.36}, "its_most_stretched_bond": "Hf–Cl, by 6%", "bader_charge_of_the_bound_molecule_e": -0.04, "binding_energy_eV": {"r²SCAN+rVV10": -1.32, "rev-vdW-DF2": -1.03, "optB88-vdW": -1.28, "HSE06-D3(BJ)": -1.36, "ωB97M-V": -1.44, "spread": "0.41 eV (31%)"}, "vibrations": "calculated", "desorption": {"log10_prefactor_per_second_at_250_C": 17.4, "log10_rate_constant_per_second": {"r²SCAN+rVV10": [3.0, 5.7, 7.6], "rev-vdW-DF2": [6.4, 8.5, 9.9], "optB88-vdW": [3.5, 6.2, 8.0], "HSE06-D3(BJ)": [2.5, 5.4, 7.3], "ωB97M-V": [1.6, 4.6, 6.7], "spread": [4.8, 3.9, 3.2]}}}, "fastest_reaction_by_r²SCAN+rVV10_at_250_C": {"equation": "O–H* + HfCl₄ → O–HfCl₃* + HCl", "sort": "exchange of its Cl with the face's O–H", "lengths_at_its_top_Å": {"O–H, parting": 1.39, "H–Cl, forming": 1.43, "Hf–O, forming": 2.1}, "reaction_energy_with_the_by_product_in_the_gas_eV": {"r²SCAN+rVV10": -0.56, "rev-vdW-DF2": -0.43, "optB88-vdW": -0.59, "HSE06-D3(BJ)": -0.66, "ωB97M-V": -0.67, "spread": "0.24 eV (43%)"}, "desorption_barrier_of_the_by_product_eV": {"r²SCAN+rVV10": 0.5, "rev-vdW-DF2": 0.4, "optB88-vdW": 0.49, "HSE06-D3(BJ)": 0.43, "ωB97M-V": 0.49, "spread": "0.10 eV (20%)"}, "vibrations": "calculated", "log10_prefactor_per_second_at_250_C": 12.5}}}, "inhibitor_on_the_clean_surfaces": {"Co(0001)": {"cell": "0.84 nm², 64 atoms before the gas, 3×3 k-points and 510 eV", "whole_molecule": {"held_by": "3 bonds between its C and the face's Co and 1 bond between its N and the face's Co", "shortest_distances_Å": {"its C to the face's Co": 2.02, "its N to the face's Co": 2.14}, "its_most_stretched_bond": "C–C, by 4%", "bader_charge_of_the_bound_molecule_e": -0.48, "binding_energy_eV": {"r²SCAN+rVV10": -2.09, "rev-vdW-DF2": -1.81, "optB88-vdW": -1.62, "spread": "0.47 eV (22%)"}, "vibrations": "calculated", "desorption": {"log10_prefactor_per_second_at_250_C": 18.7, "log10_rate_constant_per_second": {"r²SCAN+rVV10": [-6.0, -1.2, 2.0], "rev-vdW-DF2": [-2.6, 1.5, 4.3], "optB88-vdW": [-0.4, 3.3, 5.8], "spread": [5.6, 4.5, 3.8]}}}, "fastest_reaction_by_r²SCAN+rVV10_at_250_C": {"equation": "aniline → NHPh* + H*, by N–H scission", "doubts": ["Some of these results are doubtful; see the notes after them."], "sort": "scission of its N–H bond", "lengths_at_its_top_Å": {"N–H, parting": 1.51}, "bader_charge_of_the_gas's_atoms_at_its_end_e": -1.28, "reaction_energy_eV": {"r²SCAN+rVV10": -2.14, "rev-vdW-DF2": -1.84, "optB88-vdW": -1.65, "spread": "0.49 eV (23%)"}, "vibrations": "calculated", "log10_prefactor_per_second_at_250_C": 13.1, "notes_on_the_results": {"doubts": ["By r²SCAN+rVV10 at 250 °C its H could return within a second, so its rate holds only if that H is carried off.", "Its reaction energy is that of a lower form of the product, to which no way was calculated."]}}, "other_reactions": [{"equation": "aniline → C₆H₆N* + H*, by C–H scission", "r²SCAN+rVV10": {"reaction_energy_eV": -1.42}}]}, "SiO₂": {"cell": "1.45 nm², 101 atoms before the gas, 1×1 k-points and 540 eV", "whole_molecule": {"held_by": "1 hydrogen bond between its N and the face's H", "shortest_distances_Å": {"its N to the face's H": 1.73}, "bader_charge_of_the_bound_molecule_e": 0.11, "binding_energy_eV": {"r²SCAN+rVV10": -1.13, "rev-vdW-DF2": -1.03, "optB88-vdW": -1.3, "HSE06-D3(BJ)": -1.16, "ωB97M-V": -1.17, "spread": "0.27 eV (24%)"}, "vibrations": "calculated", "desorption": {"log10_prefactor_per_second_at_250_C": 17.4, "log10_rate_constant_per_second": {"r²SCAN+rVV10": [5.1, 7.5, 9.0], "rev-vdW-DF2": [6.3, 8.5, 9.9], "optB88-vdW": [3.1, 5.8, 7.7], "HSE06-D3(BJ)": [4.7, 7.2, 8.8], "ωB97M-V": [4.7, 7.1, 8.7], "spread": [3.2, 2.7, 2.2]}}}, "fastest_reaction_by_r²SCAN+rVV10_at_250_C": {"equation": "OH* + aniline → NHPh* + H₂O", "doubts": ["Some of these results are doubtful; see the notes after them."], "sort": "condensation of its N–H with the face's O–H group", "lengths_at_its_top_Å": {"N–H, parting": 1.34, "O–H, parting": 1.34, "Si–N, forming": 1.85, "H–O, forming": 1.18}, "desorption_barrier_of_the_by_product_eV": {"r²SCAN+rVV10": 0.5, "rev-vdW-DF2": 0.38, "optB88-vdW": 0.46, "HSE06-D3(BJ)": 0.39, "ωB97M-V": 0.47, "spread": "0.12 eV (24%)"}, "vibrations": "calculated", "log10_prefactor_per_second_at_250_C": 11.8, "notes_on_the_results": {"doubts": ["An approximate top stands in for its transition state, so its rate is rough.", "Its top is a saddle that a separate search of ours found, and wasn't converged again here."]}}, "other_reactions": [{"equation": "aniline → NHPh* + H*, by N–H scission, opening one of the face's Si–O bonds", "r²SCAN+rVV10": {"reaction_energy_eV": -0.46}, "notes_on_the_results": {"doubts": ["At 250 °C its product mostly falls back."]}}]}}, "inhibitor_layers": {"Co(0001)": {"form": "a layer of C₆H₆N from aniline, held by N–Co and C–Co bonds (aniline → C₆H₆N* + ½ H₂)", "molecules_in_the_cell": 3, "molecules_per_nm2": 2.0, "height_Å": 2.6, "bonds_to_the_face": {"N–Co": {"for_each_molecule": 2.0, "mean_Å": 2.08}, "C–Co": {"for_each_molecule": 5.0, "mean_Å": 2.14}}, "share_of_the_face_hidden_from_above": 0.78, "widest_opening_from_above_Å": 2.1, "widest_opening_with_one_missing_Å": 7.0, "energy_of_adding_the_first_eV": {"r²SCAN+rVV10": -1.77, "rev-vdW-DF2": -1.46, "optB88-vdW": -1.27, "spread": "0.50 eV (28%)"}, "loss_by_H₂O": {"equation": "C₆H₆N* + H₂O → aniline + OH*", "doubts": ["Where a top has no imaginary vibration, its softest one is taken as the reaction's.", "Some of these results are doubtful; see the notes after them."], "reaction_energy_with_the_by_product_in_the_gas_eV": {"rev-vdW-DF2": 0.61, "optB88-vdW": 0.44}, "vibrations": "calculated", "log10_rate_per_molecule_per_second": {"r²SCAN+rVV10": [2.5, 3.6, 4.1], "rev-vdW-DF2": [-0.2, 1.3, 2.4], "optB88-vdW": [1.8, 3.0, 3.7], "spread": [2.7, 2.3, 1.7]}, "notes_on_the_results": {"doubts": ["Its top has no imaginary vibration among the atoms that were moved, so it's very flat, or needs more of the face to move.", "One of its bonds parts where no saddle was located, so its saddle is that of another stage.", "This is of H₂O's binding. The face has rearranged under the bound molecule, in that 2 of its Co–C and 1 of its Co–N bonds parted. The binding includes that, and no barrier to it was searched for.", "The layer is crowded, in that its weakest molecule gains 0.4 eV less than a lone one in r²SCAN+rVV10. Any one molecule's loss can relieve that, so a fast loss may only thin the layer."]}}}, "SiO₂": {"form": "a layer of C₆H₆N from aniline, held by N–Si bonds, in place of some of the face's OH (aniline + OH* → C₆H₆N* + H₂O)", "molecules_in_the_cell": 5, "molecules_per_nm2": 3.4, "height_Å": 3.9, "bonds_to_the_face": {"N–Si": {"mean_Å": 1.7}}, "hydrogen_bonds": {"the face's O–H to its N": {"for_each_molecule": 0.2, "mean_Å": 1.78}, "its N–H to the face's O": {"for_each_molecule": 0.2, "mean_Å": 2.17}}, "share_of_the_face_hidden_from_above": 0.81, "widest_opening_from_above_Å": 3.2, "widest_opening_with_one_missing_Å": 4.3, "energy_of_adding_the_first_eV": {"r²SCAN+rVV10": 0.11, "rev-vdW-DF2": 0.12, "optB88-vdW": -0.07, "HSE06-D3(BJ)": -0.05, "ωB97M-V": 0.0, "spread": "0.19 eV (173%)"}, "notes_on_the_results": {"doubts": ["By r²SCAN+rVV10 this form wouldn't be taken up in 100 s at 100 Pa and then stay for a second, between 100 and 300 °C, so the layer may not form.", "At 200 °C, with the inhibitor at 100 Pa and what it gives off at 0.1 Pa, this layer's free energy is about 0.4 eV a cell above that of a layer of 1 molecule, by r²SCAN+rVV10 and a lone molecule's thermal terms. So it would fill only with more of the inhibitor, or less of that gas."]}}}, "precursor_on_a_full_layer": {"Co(0001)": {"cell": "1.47 nm², with 151 atoms in the slab and its layer, 2×2 k-points and a cutoff of 510 eV", "doubts": ["Some of these results are doubtful; see the notes after them."], "not_searched": ["The products of scission of its Hf–Cl bond didn't keep their bonds as DFT relaxed them."], "whole_molecule": {"held_by": "bonding of its Hf to an inhibitor's N, bonding of its Hf to the face's Co and bonding of its Cl to the face's Co", "shortest_distances_Å": {"its Hf to the face's Co": 2.81, "its Hf to an inhibitor's N": 2.13}, "height_of_its_Hf_above_the_undisturbed_layer's_highest_heavy_atom_Å": 0.5, "bader_charge_of_the_bound_molecule_e": -0.34, "binding_energy_eV": {"r²SCAN+rVV10": -2.12, "rev-vdW-DF2": -1.79, "optB88-vdW": -1.94, "spread": "0.33 eV (16%)"}, "vibrations": "estimated", "desorption": {"log10_prefactor_per_second_at_250_C": 17.5, "log10_rate_constant_per_second": {"r²SCAN+rVV10": [-7.0, -2.3, 0.9], "rev-vdW-DF2": [-3.1, 0.9, 3.5], "optB88-vdW": [-4.9, -0.6, 2.3], "spread": [3.9, 3.2, 2.6]}}}, "notes_on_the_results": {"doubts": ["The search moved inhibitors by up to 2.6 Å across the face, and the energies include that. No barrier to those moves was calculated, so the layer may block more than this shows."]}}, "SiO₂": "It wasn't calculated, since this layer isn't shown to stay at any of these temperatures, by any of the methods."}, "precursor_on_a_layer_with_one_molecule_missing": {"Co(0001)": {"cell": "1.47 nm², with 138 atoms in the slab and its layer, 2×2 k-points and a cutoff of 510 eV", "not_searched": ["No further reaction was searched, since in the learned potential the precursor reacts freely with the face itself."], "whole_molecule": {"held_by": "bonding of its Hf to the face's Co and bonding of its Cl to the face's Co", "shortest_distances_Å": {"its Cl to the face's Co": 2.47, "its Hf to the face's Co": 2.38}, "height_of_its_Hf_above_the_undisturbed_layer's_highest_heavy_atom_Å": 0.0, "bader_charge_of_the_bound_molecule_e": -0.63, "binding_energy_eV": {"r²SCAN+rVV10": -2.54, "rev-vdW-DF2": -2.24, "optB88-vdW": -2.34, "spread": "0.30 eV (12%)"}, "vibrations": "estimated", "desorption": {"log10_prefactor_per_second_at_250_C": 17.5, "log10_rate_constant_per_second": {"r²SCAN+rVV10": [-12.0, -6.3, -2.5], "rev-vdW-DF2": [-8.5, -3.5, -0.1], "optB88-vdW": [-9.6, -4.4, -0.9], "spread": [3.5, 2.8, 2.4]}}}, "fastest_reaction_by_r²SCAN+rVV10_at_250_C": {"equation": "HfCl₄ → HfCl₃* + Cl*", "doubts": ["Some of these results are doubtful; see the notes after them."], "sort": "scission of its Hf–Cl bond", "lengths_at_its_top_Å": {"Hf–Cl, parting": 2.95}, "reaction_energy_eV": {"r²SCAN+rVV10": -2.45, "rev-vdW-DF2": -2.16, "optB88-vdW": -2.23, "spread": "0.29 eV (12%)"}, "vibrations": "from the clean face and estimated", "log10_prefactor_per_second_at_250_C": 13.1, "notes_on_the_results": {"doubts": ["By r²SCAN+rVV10 at 250 °C its product mostly falls back, so its rate rests on the assumed further step, and would be higher if that is quicker, as when its parts move apart on the metal or one of them desorbs.", "Its saddle wasn't followed down to the reactants and the products."]}}}, "SiO₂": "It wasn't calculated, since this layer isn't shown to stay at any of these temperatures, by any of the methods."}, "comparison": {"about": "These are calculated steps on ideal slabs, and no forecast of whether or where a film grows, even where the methods agree. A rule that we built on such steps called 22 of 50 published cases of selective deposition rightly (44%), where always saying “no selectivity” gets 25. What follows comes from the same states as the rates above. The precursor's uptake is how often an empty site gains it for at least a second. Where the bound molecule stays that long, every collision is assumed to count, less any that a calculated saddle before that state turns back. Otherwise it's the collisions times the chance of its likeliest reaction that leaves its central atom there. It has a range where a product can fall back or carry that atom off, or where the whole molecule, if it ignored its neighbours, would fill most sites but leaves within a second, as the further step that uses that state up takes a second or no time. Where r²SCAN+rVV10 has a by-product leave within that second, its calculated exit is the further step, and gives no range. By our own criterion the inhibitor stays where a lone molecule takes the layer's form within 100 s at 100 Pa, and then can't return to the gas within a second. A form that loses an H to a metal, or an acidic one to a bare metallic nitride's N or a metal's adsorbed O (whose hop to the metal is assumed), stays instead unless it's over 0.2 eV uphill in free energy, with that H adsorbed or gone as H₂ at 0.1 Pa, and always where we lack the H's energy. The layer is then taken to be complete, unless heat removes one of its molecules, or takes one over the top of a scission on a metal (other than a β hydrogen's), within a second, which may only thin it, and the precursor then has no rate. Nor has it where a form that wouldn't last crosses such a top, or loses one of two fragments other than H, sooner than it returns to the gas. Otherwise, where no form stays the surface is taken to be clean, though a few molecules may still break there, and where only another form does, whose layer wasn't calculated, the precursor has no rate. A layer is full by our own cut-off on what a further molecule gains, and a missing molecule's site is as it was before the inhibitor came. Further bonds, cross-links and reactions of a molecule's leftover ligands are left out, and only a few sorts of loss were searched. A form that has given off a by-product is assumed not to return, though on a hydroxylated oxide it might, by taking a neighbouring OH's proton.", "the_inhibitor's_fate": {"Co(0001)": {"note": "These leave out its decomposition, which has no calculated rate.", "r²SCAN+rVV10": ["stays unless it decomposes", "stays unless it decomposes", "stays unless it decomposes"], "rev-vdW-DF2": ["stays unless it decomposes", "stays unless it decomposes", "stays unless it decomposes"], "optB88-vdW": ["stays unless it decomposes", "stays unless it decomposes", "stays unless it decomposes"]}, "SiO₂": {"r²SCAN+rVV10": ["reacts too slowly to stay", "reacts too slowly to stay", "reacts too slowly to stay"], "rev-vdW-DF2": ["reacts too slowly to stay", "reacts too slowly to stay", "reacts too slowly to stay"], "optB88-vdW": ["reacts too slowly to stay", "reacts too slowly to stay", "reacts too slowly to stay"], "HSE06-D3(BJ)": ["reacts too slowly to stay", "reacts too slowly to stay", "reacts too slowly to stay"], "ωB97M-V": ["reacts too slowly to stay", "reacts too slowly to stay", "reacts too slowly to stay"]}}, "log10_of_the_precursor's_uptake_on_Co(0001)_over_that_on_SiO₂": {"without the inhibitor": {"r²SCAN+rVV10": [0.0, 0.0, 0.0], "rev-vdW-DF2": [0.1, 0.4, "-1.3 to 1.0"], "optB88-vdW": [0.0, 0.0, "-2.0 to 0.1"], "spread": [0.1, 0.4, 2.0]}}, "at_250_C": {"without the inhibitor": "By r²SCAN+rVV10, on Co(0001) the precursor binds by 2.2 eV and stays, and is assumed to be taken up at every collision, which is an upper limit, as any barrier on its way in is left out. On SiO₂ the precursor is taken up by reacting (O–H* + HfCl₄ → O–HfCl₃* + HCl), at about 10^4 s⁻¹. Its calculated uptake is within tenfold on the two by all 3 methods. It's over 1 s⁻¹ on both by all 3 methods."}}, "run_times": {"about": "Measured hours of all the calculations that this pair draws on, most of which other records share. A card is a GPU.", "programs": ["dft", "dft", "PET-MAD-S 1.6.0", "PET-OMat-S 1.0.0", "simple-dftd3 1.7"], "r²SCAN+rVV10": {"core_hours": 1928.48}, "rev-vdW-DF2": {"core_hours": 78.69}, "optB88-vdW": {"core_hours": 75.61}, "HSE06-D3(BJ)": {"core_hours": 2.75, "card_hours": 0.1}, "ωB97M-V": {"core_hours": 6.97, "card_hours": 0.2}, "searches, and other runs": {"core_hours": 372.76, "card_hours": 0.18}}}